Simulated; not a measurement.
{"formula": "Fr2VOF4·H2O", "space_group": "C2/c", "property": "orbital make-up of the electronic states", "method": {"name": "r²SCAN+U (U = 1 eV on V), with Löwdin's projections of the states", "program": "our DFT code", "known_error": "In our tests on eleven compounds of Cr to Ni, VASP's U, which acts on other orbitals than our DFT code's, gave the d states 1 to 9 points more of the valence edge, in one made the lowest empty state another band's, and moved the d states' centre up by up to 0.4 eV and the anion's p down by up to 0.6 in the five where those were compared, while another choice of orbitals often changes a share by 10 to 60% of itself."}, "notes": ["Our DFT code projects the states on free atoms' orbitals, made orthogonal by Löwdin's method, and our own script averages over energy, so counts and shares are approximate.", "A shell's centre is the mean energy of the middle 80% of its filled states, over all its element's atoms, and its marks are the means around their 10% and 90% points. Its count includes its share of the bonds, so a formally empty shell has one too.", "What a shell has below the lowest energy that is counted, as in the 2s bands of N, O and F, is left out, so its count can be short.", "Energies are from the valence-band top, and states are counted down to −12 eV. A shell may have gaps between its marks, so its centre is a mean and needn't be a level. Weight in a distant band can pull a mark far out, and the centre too.", "The U lowers the filled states of the shell that it acts on and raises the empty ones, so these figures depend on its size.", "The shares of the highest filled and the lowest empty state are means over any states that are degenerate with them. Those within 0.3 eV can differ, since a flatter band nearby can outweigh that state.", "The rest of the states lies in shells that aren't named, such as most elements' outer s, or in no orbital, as between the atoms. Most metals' empty p shells aren't projected on, so their neighbours' counts and shares take in part of that weight.", "The values leave out spin–orbit coupling.", "The remaining notes are on the crystal's structure and ground state.", "Nearly all the compounds of Fr from which the hull is built are copies of like elements' compounds, so a missing competing phase is likelier than usual.", "In our tests on five chlorides and bromides, the gap in r²SCAN with a U was up to 1.5 eV too narrow. We have tested no fluoride, whose gap may be several eV too narrow.", "r²SCAN+U can choose the wrong magnetic order, or give one to a crystal that really has none.", "A U can give moments to a compound with one d electron that really has none, as it does the metal SrVO₃, and VO₂, whose ions really pair."], "caution": "The crystal's structure or ground state is in some doubt; see the notes after the results.", "values": {"filled_shells": {"V 3d": {"electrons_per_atom": 2.9, "centre_eV": -3.35, "lower_mark_eV": -5.7, "upper_mark_eV": 0.0}, "O 2p": {"electrons_per_atom": 4.9, "centre_eV": -4.07, "lower_mark_eV": -8.4, "upper_mark_eV": -2.6}, "H 1s": {"electrons_per_atom": 0.3, "centre_eV": -8.64, "lower_mark_eV": -9.2, "upper_mark_eV": -5.7}, "F 2p": {"electrons_per_atom": 5.7, "centre_eV": -4.19, "lower_mark_eV": -5.7, "upper_mark_eV": -3.1}}, "shares_within_0.3_eV_of_the_valence_band_top_percent": {"V 3d": 78, "F 2p": 20, "the rest": 2}, "shares_within_0.3_eV_of_the_conduction_band_bottom_percent": {"V 3d": 70, "O 2p": 20, "F 2p": 5, "the rest": 4}, "shares_of_the_highest_filled_state_percent": {"V 3d": 78, "F 2p": 20, "the rest": 1}, "shares_of_the_lowest_empty_state_percent": {"V 3d": 70, "O 2p": 18, "F 2p": 3, "the rest": 9}, "other_spins_edge_below_the_valence_band_top_eV": 2.52, "other_spins_edge_above_the_conduction_band_bottom_eV": 0.76, "top_and_bottom_have_opposite_spins": false}, "structure": {"cell": {"a": 6.591, "b": 15.721, "c": 7.071, "beta": 92.72}, "sites": [["Fr", "4e", 0, 0.0532, 0.25], ["Fr", "4e", 0, 0.7531, 0.25], ["V", "4e", 0, 0.3715, 0.25], ["O", "4e", 0, 0.2682, 0.25], ["O", "4e", 0, 0.5156, 0.25], ["H", "8f", 0.0427, 0.449, 0.8585], ["F", "8f", 0.1662, 0.39, 0.0334], ["F", "8f", 0.2346, 0.3927, 0.4134]], "relaxed_in": "r²SCAN+U (U = 1 eV on V)", "starting_structure": "a guess, made by putting other elements into another crystal's structure, with its cell estimated from like compounds, by learned potentials and a fit to DFT's volumes"}, "ground_state": {"method": "r²SCAN+U", "program": "our DFT code", "energy_above_hull_meV_per_atom": 0, "magnetic_order": "ferromagnetic", "kind_of_order_is_decided_in_this_method": false}, "notes_on_the_results": {"notes": ["The remaining notes are on the crystal's structure and ground state.", "The magnetic order is undecided, since the lowest states are too close to rank with confidence.", "The gap depends on the order: in r²SCAN+U and on the same k-points, another state, with opposed spins and no net moment, has a gap that is 0.07 eV wider.", "The electrons with a U may settle in several states, and this is the lowest that a search found in this cell."]}, "run_times": {"this_property": ["Our DFT code, r²SCAN+U single point with density of states (22 atoms, 4×4×4 k-mesh, 648-point k-mesh for the density of states, spin-polarised): 4.0 min on 16 vCPUs (Intel Xeon)."]}}